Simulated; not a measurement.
{"formula": "Nb4Ni2N", "space_group": "Fd-3m", "property": "phonon-limited electrical resistivity", "method": {"name": "Harmonic phonons and their coupling to the electrons by linear response in r²SCAN, without spin–orbit coupling, and then the Boltzmann equation, whose result our own script scales to the converged plasma energy", "program": "dft", "known_error": "In our tests it gave 0.35 to 1.6 times the measured resistivities of 37 compounds, and typically 0.85 times."}, "notes": ["The mesh of phonons stands for a supercell 12 Å wide. The electrons' smearing of 0.4 eV, with which the phonons were calculated, can hide a weak charge-density wave. For the sums over the Fermi surface, the phonons and their coupling were interpolated onto a much denser mesh.", "The wire is a square one along an edge of the cubic cell, whose walls scatter every electron diffusely. Wires in other directions may differ: in our two tests on cubic metals, they gave up to 7% more in NiAl, and about twice as much in ReO₃.", "In our tests on 20 superconductors, λ in r²SCAN was typically 1.5 times the value inferred from experiment."], "caution": "Some of these results are doubtful; see the notes after them.", "structure": {"origin_choice": 2, "cell": {"a": 11.586}, "sites": [["Nb", "16c", 0, 0, 0], ["Nb", "48f", 0.4423, 0.125, 0.125], ["Ni", "32e", 0.2042, 0.2042, 0.2042], ["N", "16d", 0.5, 0.5, 0.5]], "relaxed_in": "r²SCAN", "starting_structure": "a calculated one from the Materials Cloud three-dimensional crystals database, as copied in the data set Massive Atomic Diversity"}, "values": {"resistivity_300K_microohm_cm": 96, "resistivity_rise_300K_percent_per_K": 0.38, "resistivity_77K_microohm_cm": 13, "resistivity_of_8nm_wire_along_best_of_three_axes_300K_microohm_cm": 130, "current_weighted_mean_free_path_300K_nm": 3.0, "drude_lifetime_300K_fs": 12, "electronic_thermal_conductivity_by_wiedemann_franz_300K_W_per_m_K": 7.7, "plasma_energy_eV": 2.0, "root_mean_square_fermi_speed_1e6_m_per_s": 0.2, "states_of_both_spins_at_fermi_level_per_eV_per_atom": 0.54, "electron_phonon_coupling_lambda": 0.34, "transport_electron_phonon_coupling": 0.35, "phonon_energy_below_which_half_of_the_transport_coupling_lies_meV": 20, "phonon_energy_below_which_half_of_the_resistivity_at_77K_lies_meV": 17}, "ground_state": {"method": "r²SCAN", "program": "dft", "energy_above_hull_meV_per_atom": 0, "magnetic_order": "none"}, "notes_on_the_results": {"notes": ["The density of states is averaged over much less than 0.1 eV, and a mean over that range differs from it.", "In μΩ cm, the resistivity is 1207 times the transport coupling, λ_tr, over the square of the plasma energy in eV, times 0.94 for how fully 300 K excites the phonons, and times 1.01 for the rest: the current favours the states that scatter least, and the bands change within kT of the Fermi level. The rise with temperature and the value at 77 K are by Ziman's formula, which at 77 K lay 10 to 80% above the full Boltzmann equation in our tests.", "The mean free path isn't scaled to the converged plasma energy, and its convergence with the mesh for the Fermi surface wasn't checked. With an eighth of the points on the mesh for the Fermi surface, the resistivity comes out within 1%, and the wire's differs by 1%. The full mesh's density of states is within 3% of the converged one. The phonons' own mesh wasn't refined. At q = (0.5, 0.5, 0.5) in the reciprocal axes of the cell that is given, where a distortion would double the primitive cell, the phonons are merely interpolated, so an instability there could be missed."]}, "run_times": {"this_property": ["r²SCAN single point, 2 runs (28 atoms): 13 s (3×3×3 k-mesh) and 70 s (6×6×6 k-mesh) on 4 vCPUs (Intel Xeon).", "r²SCAN relaxation (28 atoms, 5×5×5 k-mesh, 2 steps): 15 s on 16 vCPUs (Intel Xeon).", "r²SCAN DFPT electron–phonon coupling with its ground state, Boltzmann resistivity and Eliashberg equations (28 atoms, 108 k-points, 4-point q-mesh, 2,048-point fine k- and q-mesh): 2.0 h on 60 vCPUs (Intel Xeon).", "Together these used 120 vCPU-hours."]}}